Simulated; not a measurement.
{"formula": "SrGe2P2", "space_group": "P4_2mc", "property": "point defect", "of": {"defect": "S on P's site"}, "method": {"name": "r²SCAN supercell at one k-point, searched from several starting structures in PBEsol, corrected for its size, and set against HSE06's band edges", "program": "VASP 6.6.1, with our DFT code for the band edges and the permittivity, and pydefect 0.10.1 for the correction"}, "notes": ["Charges from +3 to −1 were calculated, in a supercell of 60 atoms whose images lie 10.7 Å apart. There, at one mean-value k-point, away from Γ, VASP relaxed 15 defect structures with PBEsol, and then, with r²SCAN, the best at each charge that the defect held. A relaxation stops, often at its first step in the second functional, once it is predicted to gain under 4 meV more in the first or 8 meV in the second, and that gain is counted. One that runs out of steps may have up to 50 meV left. The size correction (after Kumagai and Oba) uses a static permittivity of 17 to 21 by axis.", "Only the nearest neighbours are listed, so longer bonds may be left out."], "caution": "Some of these results are doubtful; see the notes after them.", "values": {"host_band_gap_eV": 1.12, "stable_charges": [1, 0], "transition_levels": [{"charges": "+1/0", "above_valence_band_eV": 1.11, "below_conduction_band_eV": 0.01, "kind": "shallow donor"}], "formation_energy_with_fermi_level_at_valence_band_top_eV": {"+1": 1.05, "0": 2.16}, "formation_energy_with_fermi_level_in_mid_gap_eV": 1.61, "growth_for_these_energies": {"favours_the_defect": "most", "chemical_potentials_from_elements_at_0_K_eV": {"S": -2.31, "P": -0.17}, "in_equilibrium_with": ["the phases into which the crystal would decompose, in its place", "elemental Ge", "solid SrP₃ from the Materials Project", "solid Sr₃Ge₂P₄ from the Materials Project", "solid SrS from the Materials Project"]}}, "structure": {"cell": {"a": 7.532, "c": 8.321}, "sites": [["Sr", "2a", 0, 0, 0], ["Sr", "2c", 0, 0.5, 0.0297], ["Ge", "4e", 0.1655, 0.5, 0.6195], ["Ge", "4e", 0.3301, 0.5, 0.3674], ["P", "8f", 0.2302, 0.2433, 0.7603]], "relaxed_in": "r²SCAN", "starting_structure": "a guess, made by putting other elements into another crystal's structure, and relaxing or resizing it with learned potentials"}, "ground_state": {"method": "r²SCAN", "program": "our DFT code", "energy_above_hull_meV_per_atom": 21, "magnetic_order": "none"}, "notes_on_the_results": {"notes": ["Aligned by the mean electrostatic potential, HSE06's valence-band top lies 0.23 eV below r²SCAN's, and its conduction-band bottom 0.14 eV above r²SCAN's, whose gap is 0.75 eV with the supercell's settings. Unless it is said below, a deep level stays put while those edges move, so its depth changes by that edge's shift.", "The level (+1/0) is shallow: no deeper state of its electron was found by a search that began in PBEsol, and a hydrogen-like model with a calculated band mass of 0.35 free-electron masses binds it by roughly 0.013 eV.", "At a charge of +1, it has 2 Ge at 2.34 Å, where P had 2 Ge at 2.31 Å.", "These energies put the crystal 21 meV per atom above its competing phases of other formulas, which is within the functional's error, so it is taken as level with them, which narrows the chemical potentials' range or fixes them.", "At a charge of −1 the extra electrons spread widely from each of the search's usual starting structures that settled in PBEsol, whose conduction band lies too low. So three distorted starting structures were relaxed again at a k-point where that band lies 0.37 eV higher. The lowest structure that kept those electrons localised wasn't the best at that charge back at the usual k-point. A DX centre isn't ruled out.", "With the Fermi level at the valence-band top, the formation energy is 3.39 eV at a charge of −1. By these runs that charge is never stable, and in a larger cell the defect may not keep it.", "The remaining notes are on the crystal's structure and ground state.", "At its size, the gap in r²SCAN is typically 20 to 40% too narrow, by our tests, and can be under half the real one."], "on_the_method": {"known_error": "Twenty donors' levels were 0.15 eV from measured ones on average, but the seven deeper than 0.1 eV were 0.4 off and the worst 1.4; formation energies were 0.5 eV off for Schottky and Frenkel pairs, nearly all in halides, and a like calculation of neutral oxygen vacancies was 0.8 eV off."}}, "run_times": {"this_property": ["Our DFT code, r²SCAN single point (20 atoms, 3×3×3 k-mesh): 15 s on 4 vCPUs (AMD EPYC).", "Our DFT code, HSE06 single point with band energies (20 atoms, 32 k-points, bands at 2 k-points): 2.7 min on 16 vCPUs (AMD EPYC).", "Our DFT code, r²SCAN single point with band energies (20 atoms, 54 k-points, bands at 4 k-points): 21 s on 4 vCPUs (AMD EPYC).", "Our DFT code, r²SCAN DFPT Γ-point phonons, permittivity and Born charges with their ground state (20 atoms, 48 k-points, 6×6×6 k-mesh for the density and further k-points of its own for the field's response): 3.0 min on 16 vCPUs (Intel Xeon).", "pydefect, finite-size charge corrections, 15 runs: 2 to 3 s each on 4 vCPUs, summing to 41 s.", "Its runs, timed or not, include those on the perfect crystal, and any on an element, but not those behind its hull of competing phases."]}}